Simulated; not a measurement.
{"formula": "Hf3RuCu2", "space_group": "P4/mmm", "property": "magnetic ground state among collinear orders", "method": {"name": "r²SCAN", "program": "dft", "known_error": "On metals with no moment on V to Ni or in an f shell in our tests, it told rightly whether a magnet has a net moment or is an antiferromagnet in 4 of 7, gave moments to 7 of 18 that have no magnetic order, and made weak magnets' moments several times too large. Its competing phases and elements may have used any of our builds. Put on one zero, their energies agreed within 0.13 meV per atom in nine of ten, but about one magnetic run in fifty ended in another state."}, "notes": ["The moments are spins alone, and a site's is that within a sphere whose radius is about 0.4 of its atom's shortest bond.", "A label such as Hf1 counts that element's sites, in the structure's order.", "The values with spin–orbit coupling rest on a further run, with no atom moved and the spins started along c. All the others leave it out.", "r²SCAN can give a metal moments that are too large, or that the real one lacks, and can choose the wrong order."], "caution": "Some of these results are doubtful; see the notes after them.", "values": {"magnetic_order": "antiferromagnetic", "kind_of_order_is_decided_in_this_method": true, "net_moment_μB_per_formula_unit": 0.0, "site_moments_μB": {"Hf1": [0.29, -0.29], "Hf2": [0.05, -0.05], "Cu": [0.06, -0.06]}, "with_spin_orbit": {"sizes_of_spin_moments_μB": {"Hf": {"from": 0.06, "to": 0.29}}}, "without_it_on_the_same_k_points": {"sizes_of_spin_moments_μB": {"Hf": {"from": 0.06, "to": 0.29}}}, "list_of_orders": [{"order": "the ground state's order (spins opposed in all of the Hf1–Hf1 pairs at 9.67 Å)", "energy_meV_per_magnetic_atom": -8.7}, {"order": "parallel spins", "energy_meV_per_magnetic_atom": 0}, {"order": "no moments", "energy_meV_per_magnetic_atom": 32}]}, "structure": {"cell": {"a": 3.231, "c": 9.647}, "sites": [["Hf", "1a", 0, 0, 0], ["Hf", "2g", 0, 0, 0.3332], ["Ru", "1d", 0.5, 0.5, 0.5], ["Cu", "2h", 0.5, 0.5, 0.1688]], "relaxed_in": "r²SCAN", "starting_structure": "a calculated one from the Alexandria database"}, "ground_state": {"method": "r²SCAN", "program": "dft", "energy_above_hull_meV_per_atom": 62}, "notes_on_the_results": {"notes": ["By their coarse meshes of k-points, the list's energies can be several meV off.", "Spins are parallel out to 9.14 Å, and opposed in all of the Hf1–Hf1 pairs at 9.65 Å and in none at 9.69 Å. The spins form alternating (001) layers, 9.6 Å apart.", "This is the lowest state found from seven collinear starts. The list's distances and energies, per magnetic atom, are from rougher runs with fewer k-points, on the structure relaxed from parallel spins. With the two compared states relaxed and with the full k-points, this state lies 11.2 meV per magnetic atom below parallel spins. The atoms that count as magnetic here are 1/3 of the Hf."]}}